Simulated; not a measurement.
{"formula": "CsGd(CO3)2", "space_group": "P-1", "property": "relaxed structure and formation energy", "method": {"name": "r²SCAN", "program": "dft", "known_error": "On oxides and halides in our tests, it missed measured formation enthalpies by 0.07 eV per atom and volumes by 1% on average. Its competing phases and elements may have used any of our builds. Put on one zero, their energies agreed within 0.13 meV per atom in nine of ten, but about one magnetic run in fifty ended in another state."}, "notes": ["A learned potential took the relaxation's first steps, and DFT finished it. No distortion of lower symmetry was looked for, except any that an order of spins or orbitals brings, so the crystal may be unstable against one.", "The hull is built from a list of measured and predicted phases of these elements, in the same method. Most of those were relaxed by a learned potential and then loosely by DFT, which in a few left the potential's cell as it was.", "A label such as Cs1 counts that element's sites, in the structure's order.", "Our list of phases has no other structure of this formula, so none was compared.", "The gap in r²SCAN is typically 20 to 30% too narrow, by our tests.", "r²SCAN can choose the wrong magnetic order, or give one to a crystal that really has none."], "caution": "Some of these results are doubtful; see the notes after them.", "values": {"formation_energy_eV_per_atom": -2.289, "energy_above_hull_meV_per_atom": 0, "cohesive_energy_eV_per_atom": 5.99, "band_gap_eV": 4.5, "gap_is_direct": true, "least_direct_gap_eV": 4.5, "density_g_per_cm3": 4.77, "volume_Å3_per_atom": 14.29, "magnetic_order": "ferrimagnetic", "kind_of_order_is_decided_in_this_method": false, "net_moment_μB_per_formula_unit": 0.0, "dimensions_of_bonding": 3, "is_polar": false, "nearest_neighbours_Å": {"C–O": 1.27, "Gd–O": 2.33, "Cs–O": 2.96}, "neighbours": {"Cs1": "11 O at 2.96 to 3.53 Å and 2 C at 3.12 and 3.22 Å [2 more C at 3.47 Å]", "Cs2": "12 O at 2.97 to 3.68 Å and 4 C at 3.30 to 3.49 Å [1 more C at 3.83 Å]", "Gd1": "8 O at 2.33 to 2.51 Å", "Gd2": "9 O at 2.34 to 2.60 Å", "C1, C2 and C3": "3 O at 1.27 to 1.30 Å and 1 Cs at 3.12 to 3.31 Å", "C4": "3 O (1 at 1.27, 1 at 1.28 and 1 at 1.30 Å) and 2 Cs at 3.22 and 3.41 Å", "O1, O2 and O12": "1 C at 1.29 to 1.30 Å, 2 Gd at 2.35 to 2.60 Å and 1 Cs at 3.24 to 3.41 Å", "O3": "1 C at 1.28 Å, 1 Gd at 2.37 Å and 3 Cs (1 at 3.15, 1 at 3.17 and 1 at 3.68 Å)", "O4, O5 and O6": "1 C at 1.27 to 1.28 Å, 1 Gd at 2.34 to 2.43 Å and 3 Cs at 2.97 to 3.53 Å", "O7": "1 C at 1.30 Å and 2 Gd at 2.51 Å", "O8": "1 C at 1.30 Å, 2 Gd at 2.41 and 2.59 Å and 1 Cs at 2.96 Å", "O9": "1 C at 1.28 Å, 1 Gd at 2.36 Å and 2 Cs at 2.97 and 3.05 Å", "O10": "1 C at 1.27 Å, 1 Gd at 2.43 Å and 3 Cs (1 at 3.02, 1 at 3.38 and 1 at 3.57 Å)", "O11": "1 C at 1.27 Å, 1 Gd at 2.33 Å and 2 Cs at 3.38 and 3.42 Å"}, "shortest_distances_of_other_pairs_Å": {"Gd–C": 2.83, "Cs–Cs": 3.88}, "lowest_mixture_of_other_formulas": [{"formula": "Gd2(CO3)3", "space_group": "I2_13", "share_of_atoms": 0.7, "formation_energy_eV_per_atom": -2.402, "structure_is_by_analogy": true}, {"formula": "Cs2CO3", "space_group": "P2_1/c", "share_of_atoms": 0.3, "formation_energy_eV_per_atom": -1.882, "structure_is_from": "the Materials Project"}], "energy_above_that_mixture_meV_per_atom": -43}, "structure": {"cell": {"a": 8.457, "b": 8.775, "c": 8.808, "alpha": 98.64, "beta": 96.65, "gamma": 115.4}, "sites": [["Cs", "2i", 0.2402, 0.1888, 0.0271], ["Cs", "2i", 0.2433, 0.0301, 0.5408], ["Gd", "2i", 0.2415, 0.714, 0.0425], ["Gd", "2i", 0.2607, 0.5213, 0.5482], ["C", "2i", 0.0038, 0.7231, 0.7129], ["C", "2i", 0.0269, 0.2956, 0.7886], ["C", "2i", 0.4141, 0.5997, 0.2664], ["C", "2i", 0.4554, 0.8578, 0.7596], ["O", "2i", 0.0473, 0.6269, 0.6171], ["O", "2i", 0.065, 0.4279, 0.9009], ["O", "2i", 0.0937, 0.7989, 0.8525], ["O", "2i", 0.1056, 0.8467, 0.2059], ["O", "2i", 0.1177, 0.3056, 0.6823], ["O", "2i", 0.1352, 0.261, 0.3396], ["O", "2i", 0.2746, 0.6181, 0.2934], ["O", "2i", 0.3902, 0.7251, 0.824], ["O", "2i", 0.4448, 0.8239, 0.6109], ["O", "2i", 0.4628, 0.6252, 0.137], ["O", "2i", 0.4737, 0.9878, 0.1599], ["O", "2i", 0.495, 0.5575, 0.3726]], "relaxed_in": "r²SCAN", "before_relaxation": {"source": "a calculated one from the Materials Project", "space_group": "P-1", "cell": {"a": 8.58, "b": 8.891, "c": 8.892, "alpha": 98.72, "beta": 96.59, "gamma": 115.37}, "sites": [["Cs", "2i", 0.2414, 0.1896, 0.0269], ["Cs", "2i", 0.2449, 0.0308, 0.537], ["Gd", "2i", 0.2412, 0.7138, 0.0432], ["Gd", "2i", 0.2611, 0.5221, 0.5488], ["C", "2i", 0.0047, 0.7228, 0.7128], ["C", "2i", 0.0285, 0.2979, 0.7894], ["C", "2i", 0.4146, 0.6004, 0.2667], ["C", "2i", 0.4565, 0.8587, 0.7601], ["O", "2i", 0.047, 0.6261, 0.6171], ["O", "2i", 0.0653, 0.4292, 0.9019], ["O", "2i", 0.0946, 0.7994, 0.8522], ["O", "2i", 0.1039, 0.8441, 0.2059], ["O", "2i", 0.1194, 0.3081, 0.6832], ["O", "2i", 0.1339, 0.2616, 0.3395], ["O", "2i", 0.2756, 0.6179, 0.2943], ["O", "2i", 0.3908, 0.7267, 0.825], ["O", "2i", 0.442, 0.823, 0.6106], ["O", "2i", 0.4628, 0.6273, 0.1373], ["O", "2i", 0.4686, 0.9873, 0.1598], ["O", "2i", 0.495, 0.5574, 0.3724]]}}, "notes_on_the_results": {"notes": ["The lowest orders that were compared lie within 1 meV per magnetic atom of each other, so in this method the crystal would order only below about 10 K, if at all, unless other pairs of spins couple more strongly.", "Through its 8 O, Gd1 shares edges with 1 Gd and 2 C, and corners with 2 Gd and 4 C. Through its 9 O, Gd2 shares edges with 2 Gd and 3 C, and corners with 2 Gd and 3 C. Through their 3 O, C1, C2 and C4 each share an edge with 1 Gd, and corners with 2 Gd. Through its 3 O, C3 shares edges with 2 Gd, and a corner with 1 Gd. That count leaves out Cs.", "The formation energy is relative to bcc Cs, ferromagnetic hcp Gd, graphite and O₂ molecules.", "The relaxed crystal is itself among the listed phases, one from the Materials Project, and the Materials Project or the COD lists a sample in its space group.", "The magnetic order is undecided, since the lowest states are too close to rank with confidence. Its opposed Gd moments are equal, as in an antiferromagnet, and it counts as ferrimagnetic only because no symmetry relates their sites.", "The band gap is direct, at a point near k = (0, 0.25, 0.33). Both edges of the gap belong to the spin of the positive moments. The valence bands are as high at the zone-boundary point k = (0, 0, 0.5), to within 0.01 eV. The conduction bands are as low at the zone-boundary point k = (0, 0.5, −0.5), to within 0.01 eV. Here k is in the reciprocal axes of the conventional cell."]}, "run_times": {"relaxation_and_ground_state": ["The learned potential PET-OMat, first guess at the structure, which DFT may not use (40 atoms): 13 s on 4 vCPUs (AMD EPYC).", "r²SCAN single point, 44 runs (spin-polarised): from 14 s (40 atoms, 18 k-points, light settings) to 2.6 min (80 atoms, 48 k-points) on 16 vCPUs, summing to 23 min.", "r²SCAN relaxation (40 atoms, 18 k-points, spin-polarised, 8 steps): 54 s on 16 vCPUs (Intel Xeon).", "r²SCAN single point with band energies (40 atoms, 96 k-points, bands at 109 k-points, spin-polarised): 6 s on one H100 GPU.", "r²SCAN single point with band energies (40 atoms, 96 k-points, bands at 38 k-points, spin-polarised): 2.0 min on 16 vCPUs (AMD EPYC).", "Together these used 6.9 vCPU-hours and 6 s of an H100."]}}